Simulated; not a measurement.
{"formula": "C7H7CoNO6", "space_group": "C2/c", "property": "band gap", "method": {"name": "HSE06, without phonons or spin–orbit coupling", "program": "dft", "known_error": "In our tests on 44 magnetic insulators of 3d metals, HSE06 missed the measured gap, mostly an edge of absorption, by 0.7 eV on average, and was usually too wide."}, "notes": ["HSE06's band edges were sought on its k-mesh, at points where the ground state's bands lie at or near their edges, and where its own levels pointed to a narrower gap. So a place that symmetry doesn't fix is usually taken from those bands, and is only rough.", "Excitations within a partly filled d shell can absorb light far below this gap.", "Coordinates of k are in the reciprocal axes of the conventional cell.", "The remaining notes are on the crystal's structure and ground state.", "r²SCAN+rVV10 can choose the wrong magnetic order, or give one to a crystal that really has none."], "structure": {"cell": {"a": 9.773, "b": 11.949, "c": 7.216, "beta": 105.64}, "sites": [["N", "4e", 0, 0.1544, 0.25], ["H", "4e", 0, 0.8301, 0.25], ["H", "8f", 0.0656, 0.3966, 0.6109], ["H", "8f", 0.1132, 0.2718, 0.5975], ["H", "8f", 0.2029, 0.1454, 0.2187], ["Co", "4e", 0, 0.3354, 0.25], ["C", "4e", 0, 0.9208, 0.25], ["C", "8f", 0.1141, 0.0966, 0.2357], ["C", "8f", 0.1201, 0.0198, 0.7401], ["C", "8f", 0.2459, 0.4224, 0.2643], ["O", "8f", 0.0358, 0.3252, 0.5451], ["O", "8f", 0.1306, 0.4764, 0.2215], ["O", "8f", 0.253, 0.1796, 0.6908]], "relaxed_in": "r²SCAN+rVV10", "starting_structure": "a measured one from the Crystallography Open Database"}, "values": {"band_gap_eV": 3.75, "gap_type": "indirect, but nearly direct", "valence_top_at": "zone-boundary point k = (0, 0, 0.5)", "conduction_bottom_at": "near k = (0.51, 0.01, −0.45)", "least_direct_gap_eV": 3.77, "least_direct_gap_at": "near k = (0.48, 0, −0.46)"}, "ground_state": {"method": "r²SCAN+rVV10", "program": "dft", "energy_above_hull_meV_per_atom": 146, "band_gap_eV": 1.79, "magnetic_order": "antiferromagnetic"}, "run_times": {"this_property": ["HSE06 single point with band energies (44 atoms, 3×3×3 k-mesh, bands at 7 k-points, spin-polarised): 2.7 min on 16 vCPUs (AMD EPYC)."]}}